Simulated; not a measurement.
{"formula": "In3AlN4", "space_group": "Cm", "property": "point defect", "of": {"defect": "Si on Al's site"}, "method": {"name": "r²SCAN supercell at one k-point, searched from several starting structures in PBEsol, corrected for its size, and set against HSE06's band edges", "program": "VASP 6.6.1, with our DFT code for the band edges and the permittivity, and pydefect 0.10.1 for the correction", "known_error": "Twenty donors' levels were 0.15 eV from measured ones on average, but the seven deeper than 0.1 eV were 0.4 off and the worst 1.4; formation energies were 0.5 eV off for Schottky and Frenkel pairs, nearly all in halides, and a like calculation of neutral oxygen vacancies was 0.8 eV off."}, "notes": ["Charges from +1 to −1 were calculated, in a supercell of 72 atoms whose images lie 10.3 Å apart. There, at one mean-value k-point, away from Γ, VASP relaxed eight defect structures with PBEsol, and then, with r²SCAN, the best at each charge that the defect held. A relaxation stops, often at its first step in the second functional, once it is predicted to gain under 4 meV more in the first or 8 meV in the second, and that gain is counted. One that runs out of steps may have up to 50 meV left. The size correction (after Kumagai and Oba) uses a static permittivity of 11.2 to 12.2 by axis.", "A DX centre isn't ruled out, since the search has missed that deep state of charge −1 in other such donors. Only the nearest neighbours are listed, so longer bonds may be left out."], "caution": "Some of these results are doubtful; see the notes after them.", "values": {"host_band_gap_eV": 1.41, "stable_charges": [1, 0], "transition_levels": [{"charges": "+1/0", "above_valence_band_eV": 1.4, "below_conduction_band_eV": 0.01, "kind": "shallow donor"}], "formation_energy_with_fermi_level_at_valence_band_top_eV": {"+1": -1.22, "0": 0.18}, "formation_energy_with_fermi_level_in_mid_gap_eV": -0.51, "growth_for_these_energies": {"chemical_potentials_from_elements_at_0_K_eV": {"Si": -2.73, "Al": -3.06}, "in_equilibrium_with": ["the phases into which the crystal would decompose, in its place", "elemental In", "solid AlN from the Materials Project", "solid Si₃N₄ from the Materials Project"]}}, "structure": {"cell": {"a": 12.596, "b": 3.421, "c": 5.952, "beta": 117.86}, "sites": [["In", "2a", 0, 0, 0], ["In", "2a", 0.2424, 0, 0.9055], ["In", "2a", 0.4867, 0, 0.4897], ["Al", "2a", 0.7442, 0, 0.4169], ["N", "2a", 0.1964, 0, 0.2227], ["N", "2a", 0.4326, 0, 0.0973], ["N", "2a", 0.6818, 0, 0.6555], ["N", "2a", 0.9157, 0, 0.5901]], "relaxed_in": "r²SCAN", "starting_structure": "an ordered model of a disordered alloy, made by putting other elements into a structure from the Materials Project or the Crystallography Open Database and relaxing it with the learned potential PET-OMat"}, "ground_state": {"method": "r²SCAN", "program": "our DFT code", "energy_above_hull_meV_per_atom": 69, "magnetic_order": "none"}, "notes_on_the_results": {"notes": ["Aligned by the mean electrostatic potential, HSE06's valence-band top lies 0.52 eV below r²SCAN's, and its conduction-band bottom 0.14 eV above r²SCAN's, whose gap is 0.75 eV with the supercell's settings. Unless it is said below, a deep level stays put while those edges move, so its depth changes by that edge's shift.", "The level (+1/0) is shallow: no deeper state of its electron was found by a search that began in PBEsol, and a hydrogen-like model with a calculated band mass of 0.13 free-electron masses binds it by roughly 0.013 eV.", "At a charge of +1, it has 4 N at 1.79 to 1.86 Å, where Al had 4 N at 1.91 to 1.99 Å.", "By these energies the crystal can't form from N₂ at 1000 K and 1 bar (−1.03 eV for N), so, of the growths that its competing phases allow, the one that needs the least of that gas is taken, whether or not it is the best. These energies put the crystal 69 meV per atom above its competing phases of other formulas, so it is taken as level with them, which narrows the chemical potentials' range or fixes them.", "With the Fermi level less than 1.22 eV above the valence-band top its energy is below zero, so it would form until it had pushed the Fermi level back. No growth is in equilibrium with so unstable a crystal. Its own atoms' chemical potentials are on average 0.07 eV higher than those that are used, and one element's may be several times that, which would shift the formation energies, but not the levels.", "The remaining notes are on the crystal's structure and ground state.", "At its size, the gap in r²SCAN is typically 20 to 40% too narrow, by our tests, and can be under half the real one."]}, "run_times": {"this_property": ["Our DFT code, r²SCAN single point (8 atoms, 80 k-points): 5 s on 4 vCPUs (AMD EPYC).", "Our DFT code, HSE06 single point (8 atoms, 135 k-points): 39 s on 16 vCPUs (AMD EPYC).", "Our DFT code, r²SCAN single point with band energies (8 atoms, 225 k-points, bands at 4 k-points): 9 s on 4 vCPUs (AMD EPYC).", "Our DFT code, r²SCAN DFPT Γ-point phonons, permittivity and Born charges with their ground state (8 atoms, 384 k-points, 384-point k-mesh for the density and further k-points of its own for the field's response): 61 s on 16 vCPUs (AMD EPYC).", "pydefect, finite-size charge corrections, 7 runs: 2 s each on 4 vCPUs (Intel Xeon), summing to 14 s.", "Its runs, timed or not, include those on the perfect crystal, and any on an element, but not those behind its hull of competing phases."]}}